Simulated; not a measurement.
{"formula": "La3NiRh2In2Sn", "space_group": "Amm2", "property": "orbital make-up of the electronic states", "method": {"name": "r²SCAN, with Löwdin's projections of the states", "program": "our DFT code", "known_error": "In our tests on 61 crystals, our DFT code and VASP agreed within 0.05 eV on a centre and 1 point on a share nine times in ten, but another choice of orbitals often changes a share by 10 to 60% of itself, and typically moves a centre by 0.1 eV, or by 0.3 for an early metal's d and 0.7 for a metal's p."}, "notes": ["Our DFT code projects the states on free atoms' orbitals, made orthogonal by Löwdin's method, and our own script averages over energy, so counts and shares are approximate.", "A shell's centre is the mean energy of the middle 80% of its filled states, over all its element's atoms, and its marks are the means around their 10% and 90% points. Its count includes its share of the bonds, so a formally empty shell has one too.", "Energies are from the Fermi level, and states are counted down to −12 eV, or −17 for La 5d, In 5s, In 5p, Sn 5s and Sn 5p. A shell may have gaps between its marks, so its centre is a mean and needn't be a level. Weight in a distant band can pull a mark far out, and the centre too.", "Densities of states are of both spins, and are converged to about 5%, except beside narrow peaks and in dips. Those at the Fermi level are averaged over about 0.1 eV, so beside a steep edge they take in its tail.", "The rest of the states lies in shells that aren't named, such as most elements' outer s, or in no orbital, as between the atoms. Most metals' empty p shells aren't projected on, so their neighbours' counts and shares take in part of that weight.", "The d shell of La is wide enough to take in part of the neighbours' states, so its weight in the filled states and at the Fermi level can be too high.", "The f shell of La is empty in the free atom, so its count is mixed in from other states, and its weight in the filled states and at the Fermi level depends much on the projection.", "These states are calculated without spin–orbit coupling, which would split In 5p and Sn 5p."], "structure": {"cell": {"a": 4.199, "b": 13.018, "c": 7.489}, "sites": [["La", "2a", 0, 0, 0], ["La", "4d", 0, 0.2066, 0.3725], ["Ni", "2a", 0, 0, 0.5751], ["Rh", "4e", 0.5, 0.1641, 0.0856], ["In", "4e", 0.5, 0.1192, 0.7016], ["Sn", "2b", 0.5, 0, 0.3474]], "relaxed_in": "r²SCAN", "starting_structure": "a calculated one from the Open Quantum Materials Database"}, "values": {"filled_shells": {"La 5d": {"electrons_per_atom": 2.2, "centre_eV": -2.27, "lower_mark_eV": -5.5, "upper_mark_eV": -0.4}, "La 4f": {"electrons_per_atom": 0.2, "centre_eV": -1.53, "lower_mark_eV": -3.2, "upper_mark_eV": -0.3}, "Ni 3d": {"electrons_per_atom": 8.9, "centre_eV": -1.62, "lower_mark_eV": -2.4, "upper_mark_eV": -0.9}, "Rh 4d": {"electrons_per_atom": 8.4, "centre_eV": -2.14, "lower_mark_eV": -3.0, "upper_mark_eV": -1.2}, "In 5s": {"electrons_per_atom": 1.2, "centre_eV": -5.56, "lower_mark_eV": -7.9, "upper_mark_eV": -2.1}, "In 5p": {"electrons_per_atom": 2.1, "centre_eV": -2.34, "lower_mark_eV": -6.7, "upper_mark_eV": -0.4}, "Sn 5s": {"electrons_per_atom": 1.3, "centre_eV": -7.6, "lower_mark_eV": -8.8, "upper_mark_eV": -3.8}, "Sn 5p": {"electrons_per_atom": 2.8, "centre_eV": -2.66, "lower_mark_eV": -5.5, "upper_mark_eV": -0.4}}, "states_at_the_fermi_level_per_eV_per_atom": 0.61, "mean_states_per_eV_per_atom_in_ranges_from_the_fermi_level": {"−1.5 to 0 eV": 0.76, "−0.3 to 0 eV": 0.61, "0 to 0.3 eV": 0.66, "0 to 1.5 eV": 0.53}, "shares_at_the_fermi_level_percent": {"La 5d": 34, "In 5p": 18, "Rh 4d": 14, "Ni 3d": 10, "Sn 5p": 9, "La 4f": 5, "In 5s": 1, "the rest": 8}, "states_at_the_fermi_level_per_eV_per_atom_of_its_element": {"La 5d": 0.62, "La 4f": 0.087, "Ni 3d": 0.54, "Rh 4d": 0.38, "In 5s": 0.03, "In 5p": 0.5, "Sn 5s": 0.021, "Sn 5p": 0.51}}, "ground_state": {"method": "r²SCAN", "program": "our DFT code", "energy_above_hull_meV_per_atom": 4, "magnetic_order": "none"}, "notes_on_the_results": {"notes": ["Within 1.5 eV of the Fermi level the density of states, per eV and atom and averaged over about 0.1 eV, is highest (1.96) at the lower end of that range. Within 1.5 eV of the Fermi level it is lowest (0.34) at +0.60 eV."]}, "run_times": {"this_property": ["Our DFT code, r²SCAN single point with density of states (9 atoms, 324 k-points, 1,600-point k-mesh for the density of states): 73 s on 16 vCPUs (Intel Xeon)."]}}